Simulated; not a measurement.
{"formula": "HoPd2Ge2", "space_group": "I4/mmm", "property": "vacancy", "of": {"defect": "Pd vacancy", "charge": 0}, "method": {"name": "r²SCAN supercell, relaxed in a fixed cell", "program": "our DFT code", "known_error": "In 25 pure metals the vacancy's energy was 0.3 eV from the measured one on average and up to 1.1 eV off; no alloy or metallic compound was checked, and of magnetic compounds only two oxides, whose O vacancies were 0.3 and 0.9 eV too high."}, "notes": ["It is in a supercell of 50 atoms that repeats every 9.4 Å.", "The 4f electrons of Ho are held in the core, so their moments are left out, and their number can't change beside a vacancy.", "In the compound the chemical potential of Pd is at most its element's, and wherever it is lower, the vacancy costs less by as much.", "The remaining notes are on the crystal's structure and ground state.", "Ho is calculated as trivalent, with its 4f electrons held in the core, so their moment and levels are left out. Its PAW file is pslibrary's, regenerated with an added f projector that was set by agreement with VASP."], "structure": {"cell": {"a": 4.211, "c": 10.149}, "sites": [["Ho", "2a", 0, 0, 0], ["Pd", "4d", 0, 0.5, 0.25], ["Ge", "4e", 0, 0, 0.3816]], "relaxed_in": "r²SCAN", "starting_structure": "a measured one from the Crystallography Open Database"}, "values": {"formation_energy_with_its_atom_put_in_its_element_eV": 1.21, "the_same_with_no_atom_moved_eV": 1.49, "element_as": "fcc Pd (space group Fm-3m, ferromagnetic in r²SCAN, unlike the real metal; the moments lower that metal by about 10 meV per Pd atom)", "change_of_net_moment_without_4f_moments_muB": 0.0}, "ground_state": {"method": "r²SCAN", "program": "our DFT code", "energy_above_hull_meV_per_atom": 0, "magnetic_order_without_4f_moments": "none"}, "notes_on_the_results": {"notes": ["Relaxing moves the nearest atoms: 4 Ge by 0.21 Å inwards; 4 Pd by 0.02 Å outwards.", "A learned potential (PET-OMat) gave DFT its first guess, and found no other low minimum by pushing the atoms around this vacancy."]}, "run_times": {"this_property": ["The learned potential PET-OMat, relaxations of a supercell with a vacancy (49 atoms, 1 defect position): 28 s on 16 vCPUs (AMD EPYC).", "Our DFT code, r²SCAN relaxation in a fixed cell, 2 runs (18 k-points): 61 s (50 atoms, 4 steps) and 64 s (49 atoms, 5 steps) on 16 vCPUs (AMD EPYC).", "Our DFT code, r²SCAN single point, 5 runs: from 30 s (5 atoms, 1,750 k-points) to 5.3 min (49 atoms, 175 k-points) on 16 vCPUs (AMD EPYC), summing to 8.9 min.", "Our DFT code, r²SCAN single point (5 atoms, 180 k-points): 11 s on 4 vCPUs (AMD EPYC).", "Together these used 3.1 vCPU-hours.", "Its runs, timed or not, include those on the perfect crystal, but not any shared ones behind its element's energy."]}}